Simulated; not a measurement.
{"formula": "C16H13NO4S", "space_group": "P-1", "property": "electric field gradients and quadrupole couplings", "method": {"name": "r²SCAN+rVV10", "program": "dft", "known_error": "In our tests on 74 crystals, 83 quadrupole couplings of various elements lay typically 10% from the measured ones, and within 25% four times in five, though small ones can be far off."}, "notes": ["The gradients are for atoms at rest. Vzz is the tensor's principal value of largest size. A coupling is the size of eQVzz/h, for the isotope's tabulated quadrupole moment Q (Stone, IAEA, INDC(NDS)-0833, 2021). A site's number counts its element's sites in the structure's order.", "Our tests had no ²H, and no ¹⁴N in a molecule. Where water or a CH₃, NH₃ or NH₄ group turns, a measured coupling is an average, and can be far smaller.", "The remaining notes are on the crystal's structure and ground state.", "In a crystal of molecules, the gap in r²SCAN+rVV10 was typically 35 to 45% narrower than by G₀W₀ in our tests."], "caution": "Some of these results are doubtful; see the notes after them.", "structure": {"cell": {"a": 7.878, "b": 8.075, "c": 11.29, "alpha": 81.64, "beta": 86.56, "gamma": 70.79}, "sites": [["C", "2i", 0.0279, 0.0933, 0.2774], ["C", "2i", 0.0237, 0.7769, 0.541], ["C", "2i", 0.0864, 0.3543, 0.6423], ["C", "2i", 0.0885, 0.8401, 0.6305], ["C", "2i", 0.0947, 0.6487, 0.3579], ["C", "2i", 0.1543, 0.2231, 0.4598], ["C", "2i", 0.1844, 0.601, 0.9986], ["C", "2i", 0.2074, 0.0897, 0.2763], ["C", "2i", 0.2086, 0.295, 0.5548], ["C", "2i", 0.2232, 0.4198, 0.0273], ["C", "2i", 0.2682, 0.1542, 0.3658], ["C", "2i", 0.2785, 0.6642, 0.9044], ["C", "2i", 0.3529, 0.3045, 0.9621], ["C", "2i", 0.3938, 0.3061, 0.5544], ["C", "2i", 0.4098, 0.5508, 0.8389], ["C", "2i", 0.4463, 0.3697, 0.8687], ["H", "2i", 0.0663, -0.0084, 0.1174], ["H", "2i", 0.0859, 0.691, 0.0507], ["H", "2i", 0.1203, 0.4088, 0.7163], ["H", "2i", 0.1543, 0.3693, 0.1025], ["H", "2i", 0.2261, 0.8398, 0.6254], ["H", "2i", 0.2975, 0.0382, 0.2041], ["H", "2i", 0.383, 0.1631, 0.9854], ["H", "2i", 0.4061, 0.1531, 0.3618], ["H", "2i", 0.4113, 0.3725, 0.6277], ["H", "2i", 0.4212, 0.379, 0.47], ["H", "2i", 0.4867, 0.6018, 0.7691], ["H", "2i", 0.4949, 0.1743, 0.5629], ["H", "2i", 0.4482, 0.719, 0.18], ["O", "2i", 0.1428, 0.7148, 0.4531], ["O", "2i", 0.2121, 0.5972, 0.2843], ["O", "2i", 0.212, 0.9699, 0.9819], ["O", "2i", 0.3577, 0.9294, 0.7824], ["N", "2i", 0.0272, 0.9736, 0.8159], ["S", "2i", 0.2318, 0.8939, 0.8714]], "relaxed_in": "r²SCAN+rVV10", "starting_structure": "a measured one from the Crystallography Open Database"}, "values": {"sites": {"C1": {"Vzz_1e21_V_per_m2": -3.08, "asymmetry": 0.25}, "C2": {"Vzz_1e21_V_per_m2": -3.75, "asymmetry": 0.22}, "C3": {"Vzz_1e21_V_per_m2": 1.45, "asymmetry": 0.92}, "C4": {"Vzz_1e21_V_per_m2": 1.38, "asymmetry": 0.18}, "C5": {"Vzz_1e21_V_per_m2": -3.87, "asymmetry": 0.28}, "C6": {"Vzz_1e21_V_per_m2": 1.59, "asymmetry": 0.3}, "C7": {"Vzz_1e21_V_per_m2": 2.98, "asymmetry": 0.21}, "C8": {"Vzz_1e21_V_per_m2": 1.91, "asymmetry": 0.46}, "C9": {"Vzz_1e21_V_per_m2": 4.12, "asymmetry": 0.27}, "C10": {"Vzz_1e21_V_per_m2": 3.05, "asymmetry": 0.08}, "C11": {"Vzz_1e21_V_per_m2": 3.19, "asymmetry": 0.14}, "C12": {"Vzz_1e21_V_per_m2": -2.24, "asymmetry": 0.29}, "C13": {"Vzz_1e21_V_per_m2": 3.49, "asymmetry": 0.01}, "C14": {"Vzz_1e21_V_per_m2": 0.89, "asymmetry": 0.5}, "C15": {"Vzz_1e21_V_per_m2": 3.24, "asymmetry": 0.26}, "C16": {"Vzz_1e21_V_per_m2": 3.11, "asymmetry": 0.09}, "H1": {"Vzz_1e21_V_per_m2": 3.05, "asymmetry": 0.22, "isotope": "2H", "quadrupole_coupling_size_MHz": 0.211, "highest_NQR_line_MHz": 0.17}, "H2": {"Vzz_1e21_V_per_m2": 2.86, "asymmetry": 0.07, "isotope": "2H", "quadrupole_coupling_size_MHz": 0.197, "highest_NQR_line_MHz": 0.152}, "H3": {"Vzz_1e21_V_per_m2": 2.87, "asymmetry": 0.09, "isotope": "2H", "quadrupole_coupling_size_MHz": 0.198, "highest_NQR_line_MHz": 0.153}, "H4": {"Vzz_1e21_V_per_m2": 2.88, "asymmetry": 0.06, "isotope": "2H", "quadrupole_coupling_size_MHz": 0.199, "highest_NQR_line_MHz": 0.152}, "H5": {"Vzz_1e21_V_per_m2": 2.89, "asymmetry": 0.08, "isotope": "2H", "quadrupole_coupling_size_MHz": 0.2, "highest_NQR_line_MHz": 0.154}, "H6": {"Vzz_1e21_V_per_m2": 2.86, "asymmetry": 0.08, "isotope": "2H", "quadrupole_coupling_size_MHz": 0.198, "highest_NQR_line_MHz": 0.152}, "H7": {"Vzz_1e21_V_per_m2": 2.87, "asymmetry": 0.06, "isotope": "2H", "quadrupole_coupling_size_MHz": 0.198, "highest_NQR_line_MHz": 0.152}, "H8": {"Vzz_1e21_V_per_m2": 2.87, "asymmetry": 0.05, "isotope": "2H", "quadrupole_coupling_size_MHz": 0.198, "highest_NQR_line_MHz": 0.151}, "H9": {"Vzz_1e21_V_per_m2": 2.83, "asymmetry": 0.03, "isotope": "2H", "quadrupole_coupling_size_MHz": 0.195, "highest_NQR_line_MHz": 0.148}, "H10": {"Vzz_1e21_V_per_m2": 2.75, "asymmetry": 0.03, "isotope": "2H", "quadrupole_coupling_size_MHz": 0.19, "highest_NQR_line_MHz": 0.144}, "H11": {"Vzz_1e21_V_per_m2": 2.87, "asymmetry": 0.04, "isotope": "2H", "quadrupole_coupling_size_MHz": 0.198, "highest_NQR_line_MHz": 0.151}, "H12": {"Vzz_1e21_V_per_m2": 2.77, "asymmetry": 0.02, "isotope": "2H", "quadrupole_coupling_size_MHz": 0.192, "highest_NQR_line_MHz": 0.145}, "H13": {"Vzz_1e21_V_per_m2": 2.88, "asymmetry": 0.05, "isotope": "2H", "quadrupole_coupling_size_MHz": 0.199, "highest_NQR_line_MHz": 0.152}, "O1": {"Vzz_1e21_V_per_m2": 15.0, "asymmetry": 0.13, "isotope": "17O", "quadrupole_coupling_size_MHz": 9.27, "highest_NQR_line_MHz": 2.77}, "O2": {"Vzz_1e21_V_per_m2": -14.0, "asymmetry": 0.14, "isotope": "17O", "quadrupole_coupling_size_MHz": 8.69, "highest_NQR_line_MHz": 2.6}, "O3": {"Vzz_1e21_V_per_m2": 12.5, "asymmetry": 0.12, "isotope": "17O", "quadrupole_coupling_size_MHz": 7.72, "highest_NQR_line_MHz": 2.31}, "O4": {"Vzz_1e21_V_per_m2": 11.5, "asymmetry": 0.24, "isotope": "17O", "quadrupole_coupling_size_MHz": 7.13, "highest_NQR_line_MHz": 2.11}, "N": {"Vzz_1e21_V_per_m2": -9.23, "asymmetry": 0.38, "Vzz_axis": "at 74° to the line to its nearest atom, an H", "isotope": "14N", "quadrupole_coupling_size_MHz": 4.56, "highest_NQR_line_MHz": 3.85}, "S": {"Vzz_1e21_V_per_m2": 5.04, "asymmetry": 0.39, "isotope": "33S", "quadrupole_coupling_size_MHz": 8.45, "highest_NQR_line_MHz": 4.33}}}, "ground_state": {"method": "r²SCAN+rVV10", "program": "dft", "energy_above_hull_meV_per_atom": 225, "magnetic_order": "none"}, "notes_on_the_results": {"notes": ["By Löwdin's projections, N's p orbital along the axis of Vzz holds 1.71 electrons, and the two across it 1.25 each on average. These counts move charge from anions to cations, so they compare only between sites with like neighbours, and to about 0.03 electron. In our tests such counts followed large changes of a gradient, but not always those of about 10%.", "Where the asymmetry is near 1, Vzz's sign and axis say little.", "The remaining notes are on the crystal's structure and ground state.", "Its volume ends 6% smaller than in the measured structure from which it began. The calculation leaves out thermal and zero-point expansion."]}, "run_times": {"this_property": ["r²SCAN+rVV10 single point with electric field gradients (70 atoms, 64 k-points): 51 s on 16 vCPUs (Intel Xeon).", "r²SCAN+rVV10 single point (70 atoms, 64 k-points): 76 s on 16 vCPUs (Intel Xeon).", "Together these used 34 vCPU-minutes."]}}